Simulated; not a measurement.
{"formula": "Au2SeCl2", "space_group": "P-1", "property": "relaxed structure and formation energy", "method": {"name": "r²SCAN+rVV10", "program": "dft", "known_error": "On layered crystals in our tests, it missed measured formation enthalpies by 0.08 eV per atom and volumes by 1.9% on average. Its competing phases and elements may have used any of our builds. Put on one zero, their energies agreed within 0.13 meV per atom in nine of ten, but about one magnetic run in fifty ended in another state."}, "notes": ["The values with spin–orbit coupling rest on a further run, with no atom moved. All the others leave it out.", "The hull is built from a list of measured and predicted phases of these elements, in the same method. Most of those were relaxed by a learned potential and then loosely by DFT, which in a few left the potential's cell as it was.", "In our tests the cohesive energies of 22 transition metals missed by 0.4 eV per atom on average, and a compound carries its elements' errors in proportion.", "A label such as Au1 counts that element's sites, in the structure's order.", "The formation energy is relative to fcc Au, trigonal Se and Cl₂ molecules.", "Our list of phases has no other structure of this formula, so none was compared."], "caution": "Some of these results are doubtful; see the notes after them.", "values": {"formation_energy_eV_per_atom": -0.333, "energy_above_hull_meV_per_atom": 0, "cohesive_energy_eV_per_atom": 2.92, "band_gap_eV": 0.26, "gap_is_direct": false, "least_direct_gap_eV": 0.95, "density_g_per_cm3": 7.79, "volume_Å3_per_atom": 23.18, "magnetic_order": "none", "formation_energy_with_spin_orbit_eV_per_atom": -0.326, "band_gap_with_spin_orbit_eV": 0.28, "least_direct_gap_with_spin_orbit_eV": 0.96, "dimensions_of_bonding": 2, "is_polar": false, "nearest_neighbours_Å": {"Au–Cl": 2.37, "Au–Se": 2.43}, "neighbours": {"Au1": "2 Cl at 2.37 and 2.56 Å and 2 Se at 2.46 and 2.57 Å [AuCl₂Se₂ square, angles 85 to 96°]", "Au2": "2 Cl at 2.37 and 2.66 Å and 3 Se (1 at 2.43, 1 at 2.69 and 1 at 3.25 Å)", "Se": "5 Au (4 at 2.43 to 2.69 and 1 at 3.25 Å)", "Cl1": "2 Au at 2.37 and 2.66 Å (96° apart)", "Cl2": "2 Au at 2.37 and 2.56 Å (96° apart)"}, "shortest_distances_of_other_pairs_Å": {"Au–Au": 3.53}, "lowest_mixture_of_other_formulas": [{"formula": "AuSeCl", "space_group": "Pnma", "share_of_atoms": 0.6, "formation_energy_eV_per_atom": -0.343, "structure_is_by_analogy": true}, {"formula": "AuCl2", "space_group": "P-1", "share_of_atoms": 0.3, "formation_energy_eV_per_atom": -0.421, "structure_is_from": "the Materials Project"}, {"formula": "Au", "share_of_atoms": 0.1}], "energy_above_that_mixture_meV_per_atom": -1}, "structure": {"cell": {"a": 3.655, "b": 7.216, "c": 9.129, "alpha": 84.2, "beta": 78.15, "gamma": 80.36}, "sites": [["Au", "2i", 0.0791, 0.3645, 0.3428], ["Au", "2i", 0.2341, 0.7496, 0.9927], ["Se", "2i", 0.403, 0.4962, 0.8234], ["Cl", "2i", 0.0768, 0.9722, 0.1784], ["Cl", "2i", 0.4234, 0.7686, 0.4977]], "relaxed_in": "r²SCAN+rVV10", "before_relaxation": {"source": "a guess, made by putting other elements into another crystal's structure, and relaxing or resizing it with learned potentials", "space_group": "P-1", "cell": {"a": 3.734, "b": 7.278, "c": 9.465, "alpha": 83.61, "beta": 79.38, "gamma": 78.86}, "sites": [["Au", "2i", 0.0874, 0.365, 0.3343], ["Au", "2i", 0.2436, 0.7497, 0.9933], ["Se", "2i", 0.4115, 0.498, 0.8278], ["Cl", "2i", 0.0866, 0.9725, 0.1707], ["Cl", "2i", 0.3956, 0.7635, 0.5138]]}}, "notes_on_the_results": {"notes": ["DFT reaches this structure both by itself and after a learned potential has taken the relaxation's first steps. No distortion of lower symmetry was looked for, except any that an order of spins or orbitals brings, so the crystal may be unstable against one.", "With a gap as narrow as this crystal's, r²SCAN+rVV10 can put the wrong valley lowest, as it does in Ge.", "Through its 2 Se and 2 Cl, Au1 shares edges with 3 Au, and corners with 4 Au (Au–Se–Au 95 to 170°). Through its 3 Se and 2 Cl, Au2 shares edges with 4 Au, and corners with 6 Au (Au–Se–Au 75 to 170°).", "The strongest bonds, judged by their lengths, form layers, and the shortest contact between those is Cl–Cl at 3.48 Å.", "No moments survive from a start with parallel spins.", "The band gap is indirect, from the zone-boundary point k = (0, 0, 0.5) to a point near k = (−0.25, 0.33, 0.35). The least direct gap lies at a point near k = (0.09, −0.05, 0.11). Here k is in the reciprocal axes of the conventional cell.", "In r²SCAN+rVV10, a gap as narrow as this crystal's is often half the real one, or less."]}, "run_times": {"relaxation_and_ground_state": ["The learned potential PET-MAD, first guess at the structure, which DFT may not use (10 atoms): 13 s on 4 vCPUs (AMD EPYC).", "r²SCAN+rVV10 single point, 5 runs (10 atoms): from 5 s (48 k-points, spin-polarised) to 12 s (160 k-points) on 16 vCPUs, summing to 43 s.", "r²SCAN+rVV10 single point, 2 runs (10 atoms, 56 k-points): 12 s (light settings) and 14 s on 4 vCPUs (Intel Xeon).", "r²SCAN+rVV10 relaxation, 4 runs (10 atoms): from 12 s (48 k-points, 6 steps) to 35 s (160 k-points, 2 steps) on 16 vCPUs, summing to 76 s.", "r²SCAN+rVV10 single point with band energies, 3 runs (10 atoms, 108 k-points): from 4 s (bands at 15 k-points) to 33 s (bands at 320 k-points) on 16 vCPUs, summing to 50 s.", "r²SCAN+rVV10+SOC single point with band energies (10 atoms, 56 k-points, bands at 16 k-points): 19 s on 16 vCPUs (Intel Xeon).", "Together these used 53 vCPU-minutes."]}}